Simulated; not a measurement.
{"material": "amorphous Ho₂O₃ on 4H-SiC", "family": "amorphous insulators on GaN and silicon carbide", "design": {"channel": "4H-SiC", "host": "Ho", "guest": null, "share": 0.5, "nitrogen": 0}, "what": "one cell of amorphous Ho₂O₃", "formula": "Ho38O57", "method": "Quenched from the melt with the learned potential PET-MAD, which also gave the vibrations, and relaxed with its cell in r²SCAN (our DFT code). The gap with vibrations is from one snapshot, so its difference from the gap at rest is noisy. A gap is at Γ. It passes over one filled level for every 20 anions, and up to as many empty ones that are spread over fewer than ten atoms. The optical permittivity is from r²SCAN in VASP.", "check_against_measurements": {"summary": "Barriers for holes were compared with 18 photoemission values from three groups, mostly of simple oxides on GaN. A change of insulator within one group's values was 0.63 eV off, against 1.03 eV for predicting no change, but among the metal oxides alone it was hardly better than predicting no change. Barriers for electrons failed the same check (1.6 eV off, no better than no change), and oxynitrides, the interface's own dipole and the other properties are unchecked.", "properties": {"barrier for holes": {"bar": "missed, with an error in a change of 0.63 eV, where 0.5 was allowed and predicting no change gives 1.03", "least_change_taken_as_resolved": "0.65 eV"}}, "failed": {"barrier for electrons": "an error in a change of 1.63 eV, against a bar of 0.50 and 1.60 for predicting no change"}}, "known_limit": "Against 12 measured cases on GaN and SiC, ten of this method's conduction edges were within about 0.8 eV, as often high as low. MgO's was about 3 eV too low, and that of an oxide of Al and Ti 1.5 eV too high. So a change in the barrier for electrons between insulators was no better than predicting none. Where our DFT code holds a lanthanide's 4f shell in the core, it uses pslibrary's PAW files with an added f projector. That projector was set by agreement with VASP, so a repeat in VASP isn't wholly independent.", "caveats": ["The learned potential treated Ho as Y. DFT has Ho with its 4f shell in the core, so the edges leave out any 4f levels.", "By our own rule, a cell is partly crystallised if its cations' strongest Bragg peak is over half a perfect crystal's. Glassy ones have 0.15 to 0.4 of it, and some lie between.", "The hybrid's gaps of these glasses can miss those of real films by about 2 eV either way. Silica's is 9.9 eV against a measured 8.9 (Afanas'ev and Stesmans, 2000), and MgO's barriers on GaN are 2.3 eV for holes and 0.1 for electrons, against a measured 1.2 and 2.8 (Supardan and colleagues, 2019)."], "quench_ps": 13.8, "partly_crystallised": false, "density_g_cm3": 8.301, "optical_permittivity_zz": 3.782, "gap_ev": {"r2scan": 3.56, "hse06": 4.574, "dielectric_dependent_pbe0": 5.434, "dielectric_dependent_pbe0_with_vibrations": 5.069}, "cations": {"Ho": {"anions_around": 5.974, "median_bond_angstrom": 2.265}}, "largest_force_left_ev_angstrom": 0.015, "structure_from_learned_potential": {"lattice_angstrom": [[11.436, 0.0, 0.0], [0.0, 11.436, 0.0], [0.0, 0.0, 11.436]], "sites_fractional": [["O", 0.2347, 0.4209, 0.967], ["O", 0.3538, 0.6923, 0.1643], ["Ho", 0.3708, 0.3156, 0.5487], ["Ho", 0.1288, 0.3616, 0.3034], ["Ho", 0.2743, 0.1025, 0.3399], ["O", 0.6986, 0.0803, 0.4838], ["Ho", 0.6854, 0.7483, 0.4297], ["O", 0.0065, 0.2779, 0.7432], ["Ho", 0.6748, 0.3738, 0.8893], ["Ho", 0.3134, 0.0301, 0.691], ["Ho", 0.0514, 0.367, 0.9177], ["Ho", 0.9224, 0.1302, 0.8606], ["O", 0.1539, 0.016, 0.21], ["O", 0.8138, 0.6515, 0.2994], ["Ho", 0.7632, 0.8813, 0.9164], ["Ho", 0.9978, 0.9387, 0.1078], ["Ho", 0.1885, 0.8206, 0.8275], ["O", 0.0766, 0.1896, 0.9715], ["O", 0.7225, 0.587, 0.5347], ["O", 0.0823, 0.7535, 0.179], ["O", 0.2869, 0.2152, 0.7], ["Ho", 0.8588, 0.6335, 0.0244], ["Ho", 0.9926, 0.9083, 0.6136], ["O", 0.3673, 0.9288, 0.8468], ["O", 0.2562, 0.4469, 0.6548], ["Ho", 0.8447, 0.345, 0.6612], ["O", 0.4521, 0.1841, 0.4024], ["O", 0.7459, 0.4184, 0.2797], ["Ho", 0.4897, 0.0254, 0.9484], ["O", 0.1475, 0.9203, 0.9923], ["O", 0.6218, 0.9389, 0.054], ["Ho", 0.8618, 0.1427, 0.3969], ["Ho", 0.3932, 0.5644, 0.3271], ["Ho", 0.2758, 0.8265, 0.4763], ["Ho", 0.2274, 0.1054, 0.0418], ["O", 0.8508, 0.9732, 0.7595], ["Ho", 0.1134, 0.1827, 0.6107], ["O", 0.0896, 0.8139, 0.4652], ["O", 0.8511, 0.8136, 0.0844], ["Ho", 0.3733, 0.3537, 0.1016], ["Ho", 0.4531, 0.6272, 0.9446], ["Ho", 0.8318, 0.3137, 0.1442], ["Ho", 0.8573, 0.654, 0.6785], ["O", 0.7341, 0.4765, 0.7495], ["O", 0.9037, 0.9629, 0.2875], ["O", 0.8619, 0.3012, 0.952], ["O", 0.9618, 0.2768, 0.2763], ["O", 0.7432, 0.4767, 0.0428], ["O", 0.9621, 0.0939, 0.5447], ["O", 0.7218, 0.1806, 0.2361], ["O", 0.9494, 0.5021, 0.6097], ["O", 0.2018, 0.2667, 0.4501], ["O", 0.2571, 0.2311, 0.1911], ["Ho", 0.5721, 0.5187, 0.6351], ["Ho", 0.5292, 0.002, 0.4419], ["O", 0.7434, 0.2135, 0.7706], ["O", 0.5384, 0.8194, 0.5282], ["Ho", 0.4902, 0.8286, 0.7091], ["O", 0.3008, 0.8256, 0.6614], ["O", 0.6135, 0.9389, 0.8132], ["O", 0.6344, 0.9026, 0.3064], ["O", 0.0483, 0.7305, 0.7049], ["Ho", 0.3494, 0.3542, 0.8183], ["O", 0.2834, 0.6363, 0.4597], ["O", 0.2387, 0.0304, 0.5141], ["O", 0.3676, 0.9177, 0.3281], ["O", 0.8523, 0.7932, 0.5302], ["O", 0.0099, 0.5193, 0.0321], ["O", 0.502, 0.3566, 0.7048], ["O", 0.788, 0.3147, 0.4844], ["O", 0.8577, 0.0368, 0.0154], ["O", 0.2592, 0.4738, 0.213], ["O", 0.5095, 0.4166, 0.2234], ["O", 0.1165, 0.01, 0.733], ["Ho", 0.5151, 0.8212, 0.1799], ["Ho", 0.7429, 0.9971, 0.1824], ["O", 0.5907, 0.6884, 0.0576], ["O", 0.4929, 0.4404, 0.467], ["O", 0.2644, 0.6813, 0.9341], ["Ho", 0.6908, 0.0587, 0.6755], ["O", 0.4881, 0.4388, 0.9504], ["Ho", 0.1368, 0.5718, 0.5709], ["Ho", 0.8604, 0.4929, 0.4155], ["Ho", 0.9628, 0.7766, 0.3343], ["Ho", 0.6463, 0.553, 0.1915], ["O", 0.5119, 0.6483, 0.7656], ["O", 0.3875, 0.1994, 0.9608], ["O", 0.5511, 0.6701, 0.3093], ["O", 0.3846, 0.9674, 0.0919], ["Ho", 0.1805, 0.5931, 0.0828], ["O", 0.0521, 0.5137, 0.3951], ["O", 0.497, 0.0325, 0.6323], ["Ho", 0.6083, 0.306, 0.3614], ["Ho", 0.2499, 0.8556, 0.163], ["O", 0.8185, 0.7062, 0.8585]]}, "structure_after_r2scan": {"lattice_angstrom": [[11.493, 0.316, 0.039], [0.316, 11.16, -0.324], [0.039, -0.324, 11.215]], "sites_fractional": [["O", 0.2208, 0.4175, 0.9664], ["O", 0.3755, 0.684, 0.1525], ["Ho", 0.3732, 0.3142, 0.55], ["Ho", 0.1267, 0.3698, 0.2985], ["Ho", 0.2833, 0.0998, 0.3309], ["O", 0.6913, 0.1, 0.4797], ["Ho", 0.6992, 0.7444, 0.4263], ["O", 0.0101, 0.2732, 0.7489], ["Ho", 0.6733, 0.361, 0.8839], ["Ho", 0.3121, 0.0398, 0.6987], ["Ho", 0.0388, 0.3615, 0.9222], ["Ho", 0.9302, 0.1175, 0.8559], ["O", 0.1667, 0.0081, 0.2023], ["O", 0.813, 0.6391, 0.2824], ["Ho", 0.7691, 0.8821, 0.9177], ["Ho", 0.0015, 0.9367, 0.1201], ["Ho", 0.1928, 0.8229, 0.8102], ["O", 0.0665, 0.1897, 0.9865], ["O", 0.7229, 0.5875, 0.5384], ["O", 0.093, 0.755, 0.1735], ["O", 0.2742, 0.2287, 0.7009], ["Ho", 0.8309, 0.6312, 0.0406], ["Ho", 0.9867, 0.9086, 0.6061], ["O", 0.3668, 0.9303, 0.8507], ["O", 0.2651, 0.4642, 0.6606], ["Ho", 0.8485, 0.3281, 0.6592], ["O", 0.4495, 0.1843, 0.3981], ["O", 0.7318, 0.4128, 0.2802], ["Ho", 0.4902, 0.0258, 0.9565], ["O", 0.14, 0.9242, 0.9771], ["O", 0.6219, 0.9362, 0.0594], ["Ho", 0.8581, 0.1466, 0.3981], ["Ho", 0.3919, 0.5629, 0.3314], ["Ho", 0.2659, 0.8379, 0.4643], ["Ho", 0.2227, 0.1033, 0.0393], ["O", 0.8501, 0.9559, 0.7535], ["Ho", 0.1141, 0.1881, 0.5988], ["O", 0.0858, 0.8386, 0.4507], ["O", 0.8516, 0.8182, 0.0931], ["Ho", 0.367, 0.3518, 0.0994], ["Ho", 0.4575, 0.6351, 0.9547], ["Ho", 0.8296, 0.3036, 0.1417], ["Ho", 0.8577, 0.6473, 0.6743], ["O", 0.7341, 0.4654, 0.7503], ["O", 0.9092, 0.9796, 0.2911], ["O", 0.8583, 0.2935, 0.9451], ["O", 0.9526, 0.3019, 0.2937], ["O", 0.7339, 0.4598, 0.0457], ["O", 0.9469, 0.1118, 0.5596], ["O", 0.7266, 0.1773, 0.2338], ["O", 0.9532, 0.4864, 0.6025], ["O", 0.1977, 0.2848, 0.4497], ["O", 0.2505, 0.2348, 0.1916], ["Ho", 0.5783, 0.5108, 0.637], ["Ho", 0.5318, 0.0074, 0.4503], ["O", 0.7476, 0.2026, 0.7651], ["O", 0.6116, 0.859, 0.5646], ["Ho", 0.4981, 0.8319, 0.711], ["O", 0.3161, 0.8364, 0.6459], ["O", 0.6142, 0.943, 0.8187], ["O", 0.6415, 0.8984, 0.3134], ["O", 0.0613, 0.7271, 0.6921], ["Ho", 0.3431, 0.3701, 0.8152], ["O", 0.2701, 0.6421, 0.4566], ["O", 0.2398, 0.0453, 0.5122], ["O", 0.3873, 0.9182, 0.3402], ["O", 0.8728, 0.7682, 0.5176], ["O", 0.9957, 0.5207, 0.045], ["O", 0.5023, 0.3535, 0.7057], ["O", 0.773, 0.323, 0.4858], ["O", 0.8625, 0.0349, 0.0142], ["O", 0.252, 0.4829, 0.2134], ["O", 0.4989, 0.4055, 0.2259], ["O", 0.1135, 0.0056, 0.7291], ["Ho", 0.5162, 0.8258, 0.1911], ["Ho", 0.7471, 0.9842, 0.1887], ["O", 0.6074, 0.6841, 0.0609], ["O", 0.4868, 0.4416, 0.4715], ["O", 0.2617, 0.6965, 0.9449], ["Ho", 0.6887, 0.044, 0.6706], ["O", 0.4778, 0.4444, 0.9572], ["Ho", 0.1355, 0.573, 0.5714], ["Ho", 0.8569, 0.4801, 0.4085], ["Ho", 0.982, 0.732, 0.3345], ["Ho", 0.6269, 0.5388, 0.1912], ["O", 0.5104, 0.6508, 0.7676], ["O", 0.3808, 0.1968, 0.9605], ["O", 0.5461, 0.6713, 0.3266], ["O", 0.3874, 0.9658, 0.0996], ["Ho", 0.1689, 0.5856, 0.0747], ["O", 0.0416, 0.5451, 0.3824], ["O", 0.4877, 0.0517, 0.6405], ["Ho", 0.6091, 0.2977, 0.3651], ["Ho", 0.2549, 0.8386, 0.1138], ["O", 0.8233, 0.6975, 0.8629]]}, "run_times": ["r²SCAN and HSE06 on the channel's crystal in our DFT code (8 atoms): 8 s on 16 vCPUs (Intel Xeon).", "melt, quench and vibrations of the glass with PET-MAD, 6 runs (95 atoms): 888 to 1,069 s each on 4 vCPUs (Intel Xeon).", "r²SCAN relaxation of the glass in our DFT code, 6 runs (95 atoms): 86 to 418 s each on 16 vCPUs (AMD EPYC).", "levels of the glass in our DFT code, once with HSE06 and twice with dielectric-dependent PBE0, 6 runs (95 atoms): 182 to 625 s each on 16 vCPUs (AMD EPYC, Intel Xeon).", "melt and quench of the insulator on the channel with PET-MAD, 10 runs (270 atoms): 905 to 1,355 s each on 16 vCPUs (AMD EPYC, Intel Xeon).", "r²SCAN relaxation of the stack in our DFT code, 10 runs (366 atoms): 257 to 642 s each on 16 vCPUs (AMD EPYC, Intel Xeon)."]}